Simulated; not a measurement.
{"step": "SiH3SiH2SiH2* → SiH3SiH2* + SiH2*", "face": "C49-TiSi₂(021)", "about": "Part of a network of reactions for the thermal atomic layer deposition of TiSi2 on itself. The slab was cut from the crystal at rev-vdW-DF2's lattice (a = 3.537, b = 13.585, c = 3.572 Å), and is 8.6 Å thick, with its lowest 56% of atoms held and Si outermost. In rev-vdW-DF2 it had the lowest surface energy, by only 0.1%, of 34 endings of 9 low-index faces that aren't polar, each in its smallest cell, at chemical potentials midway between those of the film's equilibria with its two neighbouring solids. In rev-vdW-DF2's tests of this slab with Cl, CO and an adatom, a finer k-mesh than the energies' moved an energy of adsorption by up to 0.010 eV (0.7%), a wider cell (where the site was the same) by 0.01 eV (0.8%), and more held layers by 0.04 eV (3.3%), where the percentages are of those energies' mean size. By rev-vdW-DF2's static energies this ending would take up more Si even at the film's Si-poor limit, so a lone fragment here binds to a face that would probably be partly covered. The solid TiSi2 of a cycle's reactions is the usual form, against which this one's static energy is -0.015 eV an atom in rev-vdW-DF2. The film is taken to be this form of the crystal, though it may grow in another, or be amorphous.", "method": "Plane-wave PAW DFT in our DFT code. rev-vdW-DF2 made the structures and vibrations, from starts that learned potentials proposed, and r²SCAN+rVV10, optB88-vdW and RPBE are single points on those structures. optB88-vdW is close kin to rev-vdW-DF2, so their agreement shows little, and RPBE has no dispersion, so it binds large fragments too weakly. A star marks what is adsorbed. Each fragment is alone in its cell on a clean face, where a film that grows is crowded and rough. Energies are electronic, with no zero-point energy unless they say so. The slab is Ti30Si60, with its lowest 50 atoms held, in a cell of 1.36 nm² by 27.5 Å, with a dipole correction. Its k-mesh is 2×2 shifted for structures and 3×3 for energies, which are extrapolated from a Gaussian smearing of 0.2 eV. Each energy had a search for lower electronic states. rev-vdW-DF2's also tested for a magnet, and the other methods have spin only where it found one. Wavenumbers are with the slab held still, so by the reduced mass the stretch of a bond to one of its atoms is too low, by up to about half where that atom is much the lighter. Reactants and products are each at their lowest found, and apart, from runs that aren't among those timed here. Atoms count as bonded within 1.22 times the sum of their covalent radii plus 0.1 Å, and hollows of different stacking aren't told apart.", "search": "The learned potential PET-MAD began 18 scans and 40 guesses with the bonds half made, and refined the lowest, which it also tried at 24 other places. Another learned potential climbed from 32 copies of the lowest tops. DFT tried 2 of the lowest paths, and a lower one may exist. Moves between sites and conformers are taken to be faster than the step. One calculator jumped between all these structures, which is the likely cause of any warning on its trajectory's energy.", "known_errors": ["Against 15 barriers of small molecules on Ru, Rh, Ir and NiAl, derived from measurements (three are those of functionals that match molecular beams, one of them RPBE), the mean absolute error was 0.41 eV (46% of the mean size) in rev-vdW-DF2, 0.50 (55%) in r²SCAN+rVV10, 0.35 (39%) in optB88-vdW and 0.16 (18%) in RPBE. On average rev-vdW-DF2 put the 7 from the gas 0.56 eV (77%) too low, the 5 splittings on the surface 0.29 eV (31%) too low and the 3 recombinations 0.28 eV (22%) too high. In rev-vdW-DF2, 29 differences between them of over 0.2 eV (0.87 on average) were 58% off, and 86% had the right sign. So rev-vdW-DF2 missed our pass mark (0.2 eV and 25%, with differences under 50% off and 85% right in sign). RPBE met it. Trends between faces are barely tested. No measured case had a halogen, a precursor or a large ligand, or was on Mo or a silicide.", "A random 162 steps were searched again on PET-MAD alone, about three times as hard and from another seed. In rev-vdW-DF2 its top was over 0.1 eV lower (about 14% of a typical barrier) in 24, and that much higher in 11. Only 10 of the lower ones were converged saddles that lead to the products, and those were at most 0.5 eV lower.", "As a test of the program alone, VASP made r²SCAN+rVV10 single points on the same structures for 1099 steps of smaller fragments without spin. Its barriers differed from our DFT code's by a mean 0.004 eV (0.6% of their mean size), and by at most 0.03."], "outcome": "The top is a saddle that was converged on DFT's forces, with a negative curvature along its mode. DFT relaxations from its two sides gave the structures before and after it. Those could stop at 0.05 eV/Å, so either may be a shelf and no true minimum.", "top_above_the_reactants_eV": {"rev-vdW-DF2": 0.6, "r²SCAN+rVV10": 0.66, "optB88-vdW": 0.68, "RPBE": 0.55, "range": "0.13 eV, 21% of their mean size (0.08 eV without RPBE)"}, "reaction_energy_eV": {"rev-vdW-DF2": -0.45, "r²SCAN+rVV10": -0.56, "optB88-vdW": -0.27, "RPBE": -0.27, "range": "0.29 eV, 75% of their mean size (0.29 eV without RPBE)", "signs": "agree"}, "rates": {"about": "By transition-state theory, at kT/h over the highest in free energy of the top and the two sides, with no tunnelling, diffusion or count of equivalent paths. Where two fragments meet, a constant is per site, and is to be multiplied by both coverages. The adsorbate's atoms vibrate harmonically on a rigid slab, with imaginary modes and those under 50 cm⁻¹ raised to that, which understates the entropy of what is loosely bound.", "°C": [200, 300, 400], "forward": {"rev-vdW-DF2_zero_point_change_to_the_top_eV": -0.04, "rev-vdW-DF2_prefactor_over_the_top_at_300_°C_per_s": "5.9e+12", "log10_rate_constant_per_s": {"rev-vdW-DF2": [6.8, 7.8, 8.6], "r²SCAN+rVV10": [6.1, 7.3, 8.2], "optB88-vdW": [5.9, 7.1, 8.0], "RPBE": [7.3, 8.3, 9.0], "range": [1.4, 1.2, 1.0], "range_without_RPBE": [0.9, 0.7, 0.6]}}, "backward": {"rev-vdW-DF2_zero_point_change_to_the_top_eV": -0.01, "rev-vdW-DF2_prefactor_over_the_top_at_300_°C_per_s": "4.2e+13", "log10_rate_constant_per_s": {"rev-vdW-DF2": [2.5, 4.5, 5.9], "r²SCAN+rVV10": [0.7, 3.0, 4.7], "optB88-vdW": [3.5, 5.3, 6.6], "RPBE": [4.9, 6.5, 7.6], "range": [4.2, 3.5, 2.9], "range_without_RPBE": [2.8, 2.3, 1.9]}}}, "in_rev-vdW-DF2": {"apart": {"SiH3SiH2SiH2*": "Si to 1 Si and 1 Ti; H to 1 Ti (×2); Si to 1 Ti", "SiH2*": "Si to 2 Si and 2 Ti; H to 1 Ti", "SiH3SiH2*": "Si to 1 Si and 1 Ti; H to 1 Ti (×2); Si to 1 Ti"}, "along_the_path": {"before": {"eV_against_the_top_on_the_structures_mesh": -0.57, "parting_Si1–Si4_Å": 2.37, "bonded": "Si to 1 Si and 1 Ti; H to 1 Ti (×2); Si to 1 Ti"}, "top": {"eV_against_the_top_on_the_structures_mesh": 0.0, "parting_Si1–Si4_Å": 2.8, "bonded": "Si to 1 Si and 1 Ti (×2); H to 1 Ti (×2)"}, "after": {"eV_against_the_top_on_the_structures_mesh": -0.16, "parting_Si1–Si4_Å": 3.5, "bonded": "Si to 1 Si and 1 Ti (×2); H to 1 Ti (×2)"}}, "at_the_top": {"bonds_to_the_slab_Å": {"Si1–Si(s)": [2.29], "Si1–Ti(s)": [2.63], "H2–Ti(s)": [1.89], "Si4–Si(s)": [2.38], "Si4–Ti(s)": [2.87], "H5–Ti(s)": [1.93]}, "own_bonds_Å": {"Si1–H2": 1.61, "Si1–H3": 1.5, "Si1–Si4": 2.8, "Si4–H5": 1.57, "Si4–H6": 1.52, "Si4–Si7": 2.38, "Si7–H8": 1.49, "Si7–H9": 1.5, "Si7–H10": 1.5}, "bader_charge_e": -0.37, "bader_charges_e": {"Si1": 1.01, "Si4": 1.05, "Si7": 1.98}, "work_function_eV": {"clean": 4.95, "with_it": 4.62}, "d_band_centre_of_the_bonded_atoms_when_clean_eV": 1.01, "largest_move_of_a_slab_atom_Å": 0.29, "wavenumbers_cm-1": "94i 57 74 132 158 166 195 200 311 319 421 449 471 487 534 556 673 708 827 903 914 1115 1284 1471 1689 1944 2075 2129 2146 2165", "structure_Å": "Si1 0.00 0.00 1.23; H2 0.03 1.58 0.91; H3 -0.55 0.20 2.61; Si4 2.11 -1.82 1.53; H5 3.20 -0.86 0.92; H6 2.97 -3.02 1.91; Si7 2.09 -0.75 3.65; H8 0.93 -1.22 4.47; H9 2.00 0.73 3.46; H10 3.37 -1.10 4.34; Ti(s) 0.38 1.44 -0.94; Si(s) -1.50 -0.68 -0.37; Ti(s) 3.05 -0.84 -1.00; Si(s) 1.20 -2.90 -0.38"}}, "run_times": ["a search for a fragment's poses with the learned potential PET-MAD (100 atoms): 496 s on 16 vCPUs (Intel Xeon).", "a search for a step's saddles with the learned potential PET-MAD (100 atoms): 2,440 s on 16 vCPUs (Intel Xeon).", "rev-vdW-DF2 search for a saddle and its ends in our DFT code, with the learned potential PET-MAD choosing the steps, 5 runs (100 atoms): 180 to 887 s each on 16 vCPUs (AMD EPYC, Intel Xeon).", "rev-vdW-DF2 relaxation of a slab in our DFT code (90 atoms): 52 s on 16 vCPUs (Intel Xeon).", "rev-vdW-DF2 single point on a slab in our DFT code, with a search for lower electronic states, 3 runs (90 to 100 atoms): 22 to 345 s each on 16 vCPUs (AMD EPYC).", "r²SCAN+rVV10 single point on a slab in our DFT code, with a search for lower electronic states, 2 runs (90 to 100 atoms): 124 to 491 s each on 16 vCPUs (AMD EPYC, Intel Xeon).", "optB88-vdW single point on a slab in our DFT code, with a search for lower electronic states, 2 runs (90 to 100 atoms): 68 to 80 s each on 16 vCPUs (Intel Xeon).", "RPBE single point on a slab in our DFT code, with a search for lower electronic states, 2 runs (90 to 100 atoms): 38 to 88 s each on 16 vCPUs (AMD EPYC, Intel Xeon).", "searches for saddles and their ends with a learned potential, and not DFT (100 atoms): 30 s on one shared H100.", "rev-vdW-DF2 force constants of an adsorbate by finite differences in our DFT code, 2 runs (100 atoms): 356 to 802 s each on 16 vCPUs (AMD EPYC, Intel Xeon)."]}